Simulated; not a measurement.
{"series": "Permittivity and gap: perovskite BaTiO₃ with 1 Ga for Ti in 8 formula units, made neutral, in the lowest arrangement found, stress-free", "what_changes": "what makes it neutral", "about": "These values are gathered from the members' own records, and the series may have further members that aren't given here. A pair of members is compared in the methods that have both. The methods disagree on it if two put it in opposite orders, each by more than any stated margin, and it's otherwise too close to tell if one is within that margin. Signs are counted likewise. A percentage is null where the mean size is within the margin. Agreement between methods doesn't show that they're right.", "quantities": [{"quantity": "1000 over the mean static permittivity", "methods_and_checks": ["DFT in VASP at 0 K, in small ordered cells, from structures that the learned potential PET-MAD proposed. Each functional has its own relaxations. A ferroelectric cell's permittivity is that of one frozen domain. So a dopant or strain that makes it more polar can lower it here, and yet raise it at room temperature, by bringing the Curie point nearer. No such permittivity has a check against measurements. Of the checks against measurements that bear on such cells, r²SCAN+rVV10 passed 2 and missed 3, as the members' records say. It missed the check of changes with doping and alloying. A doped cell is one arrangement in one shape of cell, either of which can decide the sign of a change."], "members": [{"member": "1 F for O", "note": "By formal charges, its ions' shifts give a polarisation in µC/cm² of 19.1 in r²SCAN+rVV10, 18.7 in PBEsol and 14.6 in the LDA. Its own record lists a doubt.", "r²SCAN+rVV10": 12.4, "PBEsol": 10.2, "LDA": 3.3}, {"member": "1 Nb for Ti", "note": "As the cell repeats, its added Nb and Ga atoms form endless rows of sites under 4 Å apart. By formal charges, its ions' shifts give a polarisation in µC/cm² of 16 in r²SCAN+rVV10, 15.6 in PBEsol and 11.6 in the LDA. Its own record lists a doubt.", "r²SCAN+rVV10": 15.4, "PBEsol": 14.4, "LDA": 11.3}, {"member": "1 Ta for Ti", "note": "As the cell repeats, its added Ta and Ga atoms form endless rows of sites under 4 Å apart. By formal charges, its ions' shifts give a polarisation in µC/cm² of 15.6 in r²SCAN+rVV10, 15.3 in PBEsol and 11.6 in the LDA. Its own record lists a doubt.", "r²SCAN+rVV10": 18.0, "PBEsol": 16.2, "LDA": 11.9}, {"member": "1 interstitial H", "note": "By formal charges, its ions' shifts give a polarisation in µC/cm² of 18.6 in r²SCAN+rVV10, 17.8 in PBEsol and 13.6 in the LDA. Its own record lists a doubt.", "r²SCAN+rVV10": 11.9, "PBEsol": 10.7, "LDA": 9.6}], "agreement": {"margin": 0.4, "all methods": {"on_each_member's_sign": {"agree": 4, "disagree": 0}, "on_each_pair's_order": {"agree": 5, "disagree": 1}}, "PBEsol against r²SCAN+rVV10": {"on_each_member's_sign": {"agree": 4, "disagree": 0}, "on_each_pair's_order": {"agree": 5, "disagree": 1}, "mean_difference": -1.55, "mean_absolute_difference_as_percent_of_the_mean_size": 10.7, "mean_absolute_difference_in_changes_between_members_as_percent_of_their_mean_size": 19.7}, "LDA against r²SCAN+rVV10": {"on_each_member's_sign": {"agree": 4, "disagree": 0}, "on_each_pair's_order": {"agree": 5, "disagree": 1}, "mean_difference": -5.4, "mean_absolute_difference_as_percent_of_the_mean_size": 37.4, "mean_absolute_difference_in_changes_between_members_as_percent_of_their_mean_size": 105.2}}}, {"quantity": "the permittivity between fields of ±1 MV/cm along the most polarisable axis", "methods_and_checks": ["DFT in VASP at 0 K, in small ordered cells, from structures that the learned potential PET-MAD proposed. Each functional has its own relaxations. Of the checks against measurements that bear on such cells, r²SCAN+rVV10 passed none and missed 1, as the members' records say. A doped cell is one arrangement in one shape of cell, either of which can decide the sign of a change."], "members": [{"member": "1 F for O", "note": "The field switches it in every functional. Its own record lists a doubt.", "r²SCAN+rVV10": 181.0, "PBEsol": 179.0, "LDA": 157.0}, {"member": "1 Nb for Ti", "note": "As the cell repeats, its added Nb and Ga atoms form endless rows of sites under 4 Å apart. The field switches it in every functional. Its own record lists a doubt.", "r²SCAN+rVV10": 123.0, "PBEsol": 128.0, "LDA": 171.0}, {"member": "1 Ta for Ti", "note": "As the cell repeats, its added Ta and Ga atoms form endless rows of sites under 4 Å apart. The field switches it in every functional. Its own record lists a doubt.", "r²SCAN+rVV10": 107.0, "PBEsol": 111.0, "LDA": 162.0}, {"member": "1 interstitial H", "note": "Its own record lists a doubt.", "r²SCAN+rVV10": 156.0, "PBEsol": 160.0, "LDA": 149.0}], "agreement": {"margin": 4.7, "all methods": {"on_each_member's_sign": {"agree": 4, "disagree": 0}, "on_each_pair's_order": {"agree": 2, "disagree": 4}}, "PBEsol against r²SCAN+rVV10": {"on_each_member's_sign": {"agree": 4, "disagree": 0}, "on_each_pair's_order": {"agree": 6, "disagree": 0}, "mean_difference": 2.75, "mean_absolute_difference_as_percent_of_the_mean_size": 2.6, "mean_absolute_difference_in_changes_between_members_as_percent_of_their_mean_size": 8.2}, "LDA against r²SCAN+rVV10": {"on_each_member's_sign": {"agree": 4, "disagree": 0}, "on_each_pair's_order": {"agree": 2, "disagree": 4}, "mean_difference": 18.0, "mean_absolute_difference_as_percent_of_the_mean_size": 23.6, "mean_absolute_difference_in_changes_between_members_as_percent_of_their_mean_size": 114.5}}}, {"quantity": "the gap, in eV", "methods_and_checks": ["DFT in VASP at 0 K, in small ordered cells, from structures that the learned potential PET-MAD proposed. Each functional has its own relaxations, but for the hybrids and any G₀W₀, which are on the r²SCAN+rVV10 structures. Of the checks against measurements that bear on such cells, HSE06 passed 1 and missed none, as the members' records say. A doped cell is one arrangement in one shape of cell, either of which can decide the sign of a change."], "members": [{"member": "1 F for O", "note": "Its own record lists a doubt.", "r²SCAN+rVV10": 2.39, "PBEsol": 2.0, "LDA": 1.81, "HSE06": 3.53, "dielectric-dependent hybrid": 3.59}, {"member": "1 Nb for Ti", "note": "As the cell repeats, its added Nb and Ga atoms form endless rows of sites under 4 Å apart. Its own record lists a doubt.", "r²SCAN+rVV10": 2.33, "PBEsol": 1.95, "LDA": 1.85, "HSE06": 3.41, "dielectric-dependent hybrid": 3.47}, {"member": "1 Ta for Ti", "note": "As the cell repeats, its added Ta and Ga atoms form endless rows of sites under 4 Å apart. Its own record lists a doubt.", "r²SCAN+rVV10": 2.44, "PBEsol": 2.06, "LDA": 1.96, "HSE06": 3.55, "dielectric-dependent hybrid": 3.61}, {"member": "1 interstitial H", "note": "Its own record lists a doubt.", "r²SCAN+rVV10": 2.51, "PBEsol": 2.12, "LDA": 1.98, "HSE06": 3.65, "dielectric-dependent hybrid": 3.72}], "agreement": {"margin": 0.02, "all methods": {"on_each_member's_sign": {"agree": 4, "disagree": 0}, "on_each_pair's_order": {"agree": 3, "disagree": 1, "too_close_to_tell": 2}}, "PBEsol against r²SCAN+rVV10": {"on_each_member's_sign": {"agree": 4, "disagree": 0}, "on_each_pair's_order": {"agree": 6, "disagree": 0}, "mean_difference": -0.385, "mean_absolute_difference_as_percent_of_the_mean_size": 15.9, "mean_absolute_difference_in_changes_between_members_as_percent_of_their_mean_size": 6.8}, "LDA against r²SCAN+rVV10": {"on_each_member's_sign": {"agree": 4, "disagree": 0}, "on_each_pair's_order": {"agree": 4, "disagree": 1, "too_close_to_tell": 1}, "mean_difference": -0.517, "mean_absolute_difference_as_percent_of_the_mean_size": 21.4, "mean_absolute_difference_in_changes_between_members_as_percent_of_their_mean_size": 59.3}, "HSE06 against r²SCAN+rVV10": {"on_each_member's_sign": {"agree": 4, "disagree": 0}, "on_each_pair's_order": {"agree": 5, "disagree": 0, "too_close_to_tell": 1}, "mean_difference": 1.12, "mean_absolute_difference_as_percent_of_the_mean_size": 46.2, "mean_absolute_difference_in_changes_between_members_as_percent_of_their_mean_size": 35.6}, "dielectric-dependent hybrid against r²SCAN+rVV10": {"on_each_member's_sign": {"agree": 4, "disagree": 0}, "on_each_pair's_order": {"agree": 5, "disagree": 0, "too_close_to_tell": 1}, "mean_difference": 1.18, "mean_absolute_difference_as_percent_of_the_mean_size": 48.8, "mean_absolute_difference_in_changes_between_members_as_percent_of_their_mean_size": 40.7}}}]}